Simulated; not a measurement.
{"formula": "RbKIrF6", "space_group": "P312", "property": "band gap", "method": {"name": "HSE06, without phonons or spin–orbit coupling", "program": "The DFT code (and the DFT code for the ground state's spin–orbit coupling)", "known_error": "In our one test on a magnet of a 4d or 5d metal HSE06's gap was about 2 eV wider than the measured one, and in 44 magnetic insulators of 3d metals it missed by 0.7 eV on average."}, "notes": ["Whether the gap is direct is judged in the zone of the magnetic cell, which is twice as large as the crystal's primitive cell and folds its bands.", "Spin–orbit coupling, which is left out, may change this gap.", "An atomic sphere holds only a third to three quarters of a 4d or 5d ion's spin.", "The remaining notes are on the crystal's structure and ground state.", "The magnetic orders were compared without spin–orbit coupling, which is strong on Ir, and can change which is lowest.", "r²SCAN can choose the wrong magnetic order, or give one to a crystal that really has none."], "caution": "The crystal's structure or ground state is in some doubt; see the notes after the results.", "values": {"band_gap_eV": 2.26, "gap_type": "direct", "least_direct_gap_eV": 2.26, "band_gap_with_spin_orbit_eV": null, "sizes_of_the_largest_moments_within_atomic_spheres_μB": {"Ir": 0.55}}, "structure": {"cell": {"a": 6.235, "c": 5.413}, "sites": [["Rb", "1a", 0, 0, 0], ["K", "1d", "1/3", "2/3", 0.5], ["Ir", "1f", "2/3", "1/3", 0.5], ["F", "6l", 0.4092, 0.0769, 0.7053]], "relaxed_in": "r²SCAN", "starting_structure": "a calculated one from the Alexandria database"}, "ground_state": {"method": "r²SCAN", "program": "The DFT code, and the DFT code for spin–orbit coupling, in r²SCAN's locally collinear form", "energy_above_hull_meV_per_atom": 57, "band_gap_eV": 0.65, "band_gap_with_spin_orbit_eV": 0.85, "magnetic_order": "antiferromagnetic", "kind_of_order_is_decided_in_this_method": false}, "notes_on_the_results": {"notes": ["HSE06 with spin–orbit coupling isn't set up here for magnets. The change that the coupling makes in r²SCAN would leave a gap of 2.46 eV, but what it does to this partly filled shell there needn't hold in HSE06.", "The remaining notes are on the crystal's structure and ground state.", "The magnetic order is undecided, since the lowest states are too close to rank with confidence.", "The gap depends on the order: in r²SCAN and on the same k-points, another state, with a net moment of 1.0 μB per formula unit, has a gap that is 0.08 eV narrower.", "Spin–orbit coupling takes the ground state's largest spin moment from 0.53 to 0.06 μB.", "The two runs' gaps are 0.87 eV with the coupling and 0.67 eV without it, and the gap that is given adds that change to the ground state's own.", "With spin–orbit coupling, Ir's spin density can point many ways within each atom, and r²SCAN has no unique form for that. The run with it takes the locally collinear form, which follows the spin's direction at each point. The gap and Ir's spin can depend strongly on that choice, and on the code. The projected form, which is the DFT code's default and takes only the spin along one axis, tends to give narrower gaps, and the multicollinear form wider ones. None is known to be the most accurate."]}, "run_times": {"this_property": ["HSE06 single point with band energies (18 atoms, 24 k-points, bands at 5 k-points, spin-polarised): 52 s on 16 vCPUs (AMD EPYC)."]}}